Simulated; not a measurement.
{"formula": "BaBi2B4O10", "space_group": "P2_1/c", "property": "orbital make-up of the electronic states", "method": {"name": "r²SCAN, with Löwdin's projections of the states", "program": "our DFT code", "known_error": "In our tests on 61 crystals, our DFT code and VASP agreed within 0.05 eV on a centre and 1 point on a share nine times in ten, but another choice of orbitals often changes a share by 10 to 60% of itself, and typically moves a centre by 0.1 eV, or by 0.3 for an early metal's d and 0.7 for a metal's p."}, "notes": ["Our DFT code projects the states on free atoms' orbitals, made orthogonal by Löwdin's method, and our own script averages over energy, so counts and shares are approximate.", "A shell's centre is the mean energy of the middle 80% of its filled states, over all its element's atoms, and its marks are the means around their 10% and 90% points. Its count includes its share of the bonds, so a formally empty shell has one too.", "What a shell has below the lowest energy that is counted, as in the 2s bands of N, O and F, is left out, so its count can be short.", "Energies are from the valence-band top, and states are counted down to −12 eV, or −17 for Ba 5p and Bi 6s. A shell may have gaps between its marks, so its centre is a mean and needn't be a level. Weight in a distant band can pull a mark far out, and the centre too.", "The shares of the highest filled and the lowest empty state are means over any states that are degenerate with them. Those within 0.3 eV can differ, since a flatter band nearby can outweigh that state.", "The rest of the states lies in shells that aren't named, such as most elements' outer s, or in no orbital, as between the atoms. Most metals' empty p shells aren't projected on, so their neighbours' counts and shares take in part of that weight.", "The empty d shell of Ba is projected on for the shares, and not for the counts.", "The d shell of Ba is wide enough to take in part of the neighbours' states, so its weight in the filled states can be too high.", "These states are calculated without spin–orbit coupling, which would split Ba 5p and Bi 6p.", "The remaining notes are on the crystal's structure and ground state.", "With spin–orbit coupling a gap in r²SCAN is usually too narrow, so it needn't be nearer the real one than the gap without."], "caution": "The crystal's structure or ground state is in some doubt; see the notes after the results.", "values": {"filled_shells": {"Ba 5p": {"electrons_per_atom": 5.9, "centre_eV": -10.53, "lower_mark_eV": -10.6, "upper_mark_eV": -9.1}, "Bi 6s": {"electrons_per_atom": 1.8, "centre_eV": -8.05, "lower_mark_eV": -9.9, "upper_mark_eV": -0.9}, "Bi 6p": {"electrons_per_atom": 1.4, "centre_eV": -3.56, "lower_mark_eV": -6.0, "upper_mark_eV": -1.0}, "B 2p": {"electrons_per_atom": 1.0, "centre_eV": -5.36, "lower_mark_eV": -8.0, "upper_mark_eV": -2.8}, "O 2p": {"electrons_per_atom": 5.0, "centre_eV": -3.03, "lower_mark_eV": -7.1, "upper_mark_eV": -0.7}}, "shares_within_0.3_eV_of_the_valence_band_top_percent": {"O 2p": 80, "Bi 6s": 10, "Bi 6p": 7, "B 2p": 1, "the rest": 2}, "shares_within_0.3_eV_of_the_conduction_band_bottom_percent": {"Bi 6p": 63, "O 2p": 13, "Bi 6s": 3, "Ba 5d": 3, "B 2p": 3, "the rest": 15}, "shares_of_the_highest_filled_state_percent": {"O 2p": 77, "Bi 6s": 13, "Bi 6p": 8, "the rest": 2}, "shares_of_the_lowest_empty_state_percent": {"Bi 6p": 63, "O 2p": 12, "Bi 6s": 3, "Ba 5d": 3, "B 2p": 3, "the rest": 16}}, "structure": {"cell": {"a": 10.173, "b": 6.392, "c": 12.491, "beta": 102.99}, "sites": [["Ba", "4e", 0.1276, 0.0936, 0.3765], ["Bi", "4e", 0.273, 0.6493, 0.6283], ["Bi", "4e", 0.4834, 0.178, 0.6169], ["B", "4e", 0.0063, 0.1094, 0.1048], ["B", "4e", 0.1971, 0.1292, 0.659], ["B", "4e", 0.2166, 0.5842, 0.3276], ["B", "4e", 0.3879, 0.2049, 0.8297], ["O", "4e", 0.0556, 0.5818, 0.6374], ["O", "4e", 0.0889, 0.2353, 0.5766], ["O", "4e", 0.1264, 0.6641, 0.3996], ["O", "4e", 0.1323, 0.0083, 0.73], ["O", "4e", 0.2733, 0.5024, 0.0966], ["O", "4e", 0.2874, 0.7272, 0.7982], ["O", "4e", 0.2889, 0.2124, 0.2257], ["O", "4e", 0.313, 0.0653, 0.8885], ["O", "4e", 0.4385, 0.124, 0.4054], ["O", "4e", 0.4959, 0.0965, 0.7901]], "relaxed_in": "r²SCAN", "starting_structure": "a calculated one from the Materials Project"}, "ground_state": {"method": "r²SCAN", "program": "our DFT code", "energy_above_hull_meV_per_atom": 0, "magnetic_order": "none"}, "notes_on_the_results": {"notes": ["The highest energy at which Ba 5p holds most of the states is −10.41 eV, and the next band begins 0.40 eV above that.", "The remaining notes are on the crystal's structure and ground state.", "The ground state's band edges weren't searched for again with spin–orbit coupling, so its gap with that may be too wide.", "Without spin–orbit coupling, a wide gap in r²SCAN of an oxide of Bi is typically within about 10% of the measured edge of absorption."]}, "run_times": {"this_property": ["Our DFT code, r²SCAN single point with density of states, 2 runs (68 atoms, 36 k-points, 270-point k-mesh for the density of states): 3.7 to 6.7 min each on 16 vCPUs (AMD EPYC).", "Of these, the runs added for the analysis of the shells (methods run: r²SCAN) used 1.8 vCPU-hours.", "Of these, the runs added for the analysis of the band edges (methods run: r²SCAN) used 59 vCPU-minutes.", "A calculation may also rest on runs that weren't added for it."]}}